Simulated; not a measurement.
{"formula": "La6PdZn", "space_group": "I4/mmm", "property": "Bader charges", "method": {"name": "r²SCAN, with Bader's analysis of the density", "program": "our DFT code", "known_error": "In our tests on over 100 crystals, our DFT code's and VASP's mean charges of an element differed by 0.01 e in the median, and by about 0.3 e at most, in perchlorates, where our DFT code's match a calculation with all the electrons."}, "notes": ["Sites are numbered by element in the order of the structure's list, and are given only where an element's atoms differ by 0.05 e or more.", "A Bader charge is not an oxidation state: in a salt it's usually smaller, and in an alloy it also counts how the atoms share the space.", "Our own script averages the atoms' charges, and gives any maximum of the density on a bond between two like atoms of a non-metal or metalloid to those atoms.", "Electrons between the atoms, as in an electride, count as an atom's unless the density has a maximum there.", "The remaining notes are on the crystal's structure and ground state.", "r²SCAN can give a metal moments that are too large, or that the real one lacks, and can choose the wrong order."], "structure": {"cell": {"a": 5.33, "c": 17.933}, "sites": [["La", "4e", 0, 0, 0.2523], ["La", "8g", 0, 0.5, 0.1003], ["Pd", "2a", 0, 0, 0], ["Zn", "2b", 0, 0, 0.5]], "relaxed_in": "r²SCAN", "starting_structure": "a calculated one from the Alexandria database"}, "values": {"mean_charges_e": {"La": 0.48, "Pd": -1.68, "Zn": -1.19}, "charges_of_unlike_sites_e": {"La1": -0.03, "La2": 0.73}, "mean_basin_volumes_Å3": {"La": 32.6, "Pd": 31.5, "Zn": 27.4}}, "ground_state": {"method": "r²SCAN", "program": "our DFT code", "energy_above_hull_meV_per_atom": 42, "magnetic_order": "antiferromagnetic"}, "run_times": {"this_property": ["Our DFT code, r²SCAN single point with Bader charges, 2 runs (16 atoms, 196 k-points, spin-polarised): 91 s to 1.9 min each on 16 vCPUs (AMD EPYC)."]}}